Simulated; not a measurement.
{"formula": "VSn2", "space_group": "Fddd", "property": "electric field gradients and quadrupole couplings", "method": {"name": "r²SCAN", "program": "dft", "known_error": "In our tests on 74 crystals, none a known magnet or with a U, 83 quadrupole couplings lay typically 10% from the measured ones, but small ones can be far off, and in four salts with nearly degenerate d orbitals Fe's Mössbauer splittings were mostly 1.6 to 3 times too large."}, "notes": ["The gradients are for atoms at rest. Vzz is the tensor's principal value of largest size. A coupling is the size of eQVzz/h, for the isotope's tabulated quadrupole moment Q (Stone, IAEA, INDC(NDS)-0833, 2021). A site's number counts its element's sites in the structure's order.", "Spin–orbit coupling is left out, which can move the gradients at and beside Sn. In our tests it moved some heavy elements' by next to nothing, and Bi's in Bi₂Se₃ by over half.", "The remaining notes are on the crystal's structure and ground state.", "r²SCAN puts grey tin, the reference for Sn, about 0.1 eV per atom too far below white tin, the metal (against the real difference in Mehl et al., arXiv:2010.07168). So a metal's formation energy can be about 0.1 eV too high for each Sn atom, as our fit to measured intermetallics also finds, with a wide scatter. That changes its energy above the hull only where elemental Sn is a competing phase.", "r²SCAN can give a metal moments that are too large, or that the real one lacks, and can choose the wrong order.", "r²SCAN's large moments on V made several metals' volumes over 5% too large in our tests."], "caution": "Some of these results are doubtful; see the notes after them.", "structure": {"origin_choice": 2, "cell": {"a": 5.513, "b": 9.616, "c": 18.75}, "sites": [["V", "16g", 0.125, 0.125, 0.2521], ["Sn", "16f", 0.125, 0.2904, 0.125], ["Sn", "16g", 0.125, 0.125, 0.5421]], "relaxed_in": "r²SCAN", "starting_structure": "a measured one from the Crystallography Open Database"}, "values": {"sites": {"V": {"Vzz_1e21_V_per_m2": -3.56, "asymmetry": 0.1, "Vzz_axis": "towards a neighbouring V", "isotope": "51V", "quadrupole_coupling_size_MHz": 4.47, "highest_NQR_line_MHz": 0.957}, "Sn1": {"Vzz_1e21_V_per_m2": -25.1, "asymmetry": 0.55}, "Sn2": {"Vzz_1e21_V_per_m2": -20.0, "asymmetry": 0.37}}}, "ground_state": {"method": "r²SCAN", "program": "dft", "energy_above_hull_meV_per_atom": 38, "magnetic_order": "antiferromagnetic"}, "notes_on_the_results": {"notes": ["By Löwdin's projections, V's d orbitals hold 4.01 electrons, and dxy + dx²−y² − (dxz + dyz)/2 − dz² is −0.07, with z along the axis of Vzz. These counts move charge from anions to cations, so they compare only between sites with like neighbours, and to about 0.03 electron. A positive imbalance makes Vzz more positive, but uneven p orbitals, which aren't counted, often outweigh it.", "At Sn1 and Sn2, a coarser mesh of k-points may change the gradient by up to a quarter, or by 0.04 × 10²¹ V/m² where it is small.", "The gradients are those of the magnetic state, whose order, uneven filling of the orbitals or slight distortion can give a site a gradient or an asymmetry that the structure's symmetry forbids. Where it makes a site's atoms differ, the largest is given. Vzz runs from −3.56 to −3.37 at V, from −25.1 to −23.4 at Sn1 and from −20.0 to −17.4 at Sn2. An NQR line leaves out the hyperfine field of that order, which would split it.", "The remaining notes are on the crystal's structure and ground state.", "Learned potentials relaxed some other structures of this formula and put them higher, and DFT didn't calculate them, so one may still be lower.", "In its magnetic order, a distortion strains the crystal by up to 0.4% and shifts atoms by up to 0.06 Å, which is averaged out in the structure that is given."]}, "run_times": {"this_property": ["r²SCAN single point with electric field gradients, 2 runs (24 atoms, spin-polarised): 3.2 min (200 k-points) and 27 min (420 k-points) on 16 vCPUs (AMD EPYC).", "r²SCAN single point (24 atoms, 200 k-points, spin-polarised): 8.2 min on 16 vCPUs (Intel Xeon).", "Together these used 10 vCPU-hours."]}}